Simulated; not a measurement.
{"formula": "Mg3TeSe2", "space_group": "Cc", "property": "second-order optical susceptibility", "method": {"name": "r²SCAN perturbation theory to third order, for the electrons at low frequency with the ions held, on the structure from r²SCAN+rVV10", "program": "The DFT code, with our own scripts for the figures over directions", "known_error": "In our tests on 17 crystals with gaps over 1.5 eV in r²SCAN, a main entry was typically 15% from the one measured with infrared light and at worst 3 times it, in NaNO₂, and small entries were far rougher."}, "notes": ["The response has local fields but no excitons, and keeps r²SCAN's own gap, which is about 3.0 eV on its k-mesh, though a mesh can miss the band edges.", "d is half of χ⁽²⁾, in Voigt's notation with x along a, y along b and z normal to both. Symmetry, and Kleinman's at low frequency, gives the entries that aren't listed, and all change sign in the inverted crystal.", "A powder's d is Kurtz and Perry's root mean square over orientations, which ignores phase matching. The largest d is a size, without its sign.", "Miller's ratio is the powder's d over the cube of the mean linear susceptibility.", "The values leave out spin–orbit coupling.", "The remaining notes are on the crystal's structure and ground state.", "The gap in r²SCAN+rVV10 is typically 20 to 30% too narrow, by our tests.", "With spin–orbit coupling a gap in r²SCAN+rVV10 is usually too narrow, so it needn't be nearer the real one than the gap without."], "values": {"powder_d_pm_per_V": 4.32, "largest_d_with_pump_and_harmonic_polarised_alike_pm_per_V": 6.11, "light_polarised_for_that_d": "along z", "d_pm_per_V": {"d33": -6.11, "d11": 4.14, "d12": -4.12, "d32": 2.96, "d31": 2.9, "d13": -0.02}, "refractive_indices_for_light_polarised": {"at θ = 55° from z and φ = 0° from x": 2.13, "along b": 2.131, "at θ = 35° from z and φ = 180° from x": 2.133}, "miller_ratio_pm_per_V": 0.097}, "structure": {"cell": {"a": 7.461, "b": 12.939, "c": 7.452, "beta": 109.3}, "sites": [["Mg", "4a", 0, 0.0824, 0], ["Mg", "4a", 0.0262, 0.239, 0.5018], ["Mg", "4a", 0.031, 0.4057, 0.0222], ["Te", "4a", 0.3934, 0.086, 0.1308], ["Se", "4a", 0.3928, 0.2544, 0.6339], ["Se", "4a", 0.3947, 0.4175, 0.1332]], "relaxed_in": "r²SCAN+rVV10", "starting_structure": "a calculated one from the Alexandria database"}, "ground_state": {"method": "r²SCAN+rVV10", "program": "dft", "energy_above_hull_meV_per_atom": 27, "magnetic_order": "none"}, "run_times": {"this_property": ["r²SCAN DFPT Raman tensors and χ⁽²⁾ with their ground state (12 atoms, 3×3×3 k-mesh, 5×5×5 k-mesh for the density and further k-points of its own for the field's response): 4.5 min on 16 vCPUs (AMD EPYC)."]}}